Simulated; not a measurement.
{"formula": "Rb3Ho2TmO6", "space_group": "C2/m", "property": "orbital make-up of the electronic states", "method": {"name": "r²SCAN, with Löwdin's projections of the states", "program": "our DFT code", "known_error": "In our tests on 61 crystals, our DFT code and VASP agreed within 0.05 eV on a centre and 1 point on a share nine times in ten, but another choice of orbitals often changes a share by 10 to 60% of itself, and typically moves a centre by 0.1 eV, or by 0.3 for an early metal's d and 0.7 for a metal's p."}, "notes": ["Our DFT code projects the states on free atoms' orbitals, made orthogonal by Löwdin's method, and our own script averages over energy, so counts and shares are approximate.", "A shell's centre is the mean energy of the middle 80% of its filled states, over all its element's atoms, and its marks are the means around their 10% and 90% points. Its count includes its share of the bonds, so a formally empty shell has one too.", "What a shell has below the lowest energy that is counted, as in the 2s bands of N, O and F, is left out, so its count can be short.", "Energies are from the valence-band top, and states are counted down to −12 eV, or −17 for Rb 4p. A shell may have gaps between its marks, so its centre is a mean and needn't be a level. Weight in a distant band can pull a mark far out, and the centre too.", "The shares of the highest filled and the lowest empty state are means over any states that are degenerate with them. Those within 0.3 eV can differ, since a flatter band nearby can outweigh that state.", "The d shells of Ho and Tm are wide enough to take in part of the neighbours' states, so their weight in the filled states can be too high.", "These states are calculated without spin–orbit coupling, which would split Rb 4p.", "The remaining notes are on the crystal's structure and ground state.", "Ho and Tm are calculated as trivalent, with their 4f electrons held in the core, so those moments and levels are left out. Their PAW files are pslibrary's, regenerated with an added f projector that was set by agreement with VASP.", "Tm's empty 4f level may really lie below the conduction band, and narrow the gap.", "The gap in r²SCAN is usually too narrow, unless a real 4f level lies inside it."], "caution": "Some of these results are doubtful; see the notes after them.", "structure": {"cell": {"a": 5.961, "b": 10.324, "c": 6.792, "beta": 107.01}, "sites": [["Rb", "2a", 0, 0, 0], ["Rb", "4g", 0, 0.3335, 0], ["Ho", "4h", 0, 0.1667, 0.5], ["Tm", "2d", 0, 0.5, 0.5], ["O", "4i", 0.2277, 0, 0.6743], ["O", "8j", 0.2233, 0.3348, 0.6743]], "relaxed_in": "r²SCAN", "starting_structure": "a calculated one from the Alexandria database"}, "values": {"filled_shells": {"Rb 4p": {"electrons_per_atom": 5.9, "centre_eV": -10.02, "lower_mark_eV": -10.9, "upper_mark_eV": -9.6}, "Ho 5d": {"electrons_per_atom": 1.3, "centre_eV": -1.66, "lower_mark_eV": -2.6, "upper_mark_eV": -0.8}, "Tm 5d": {"electrons_per_atom": 1.3, "centre_eV": -1.64, "lower_mark_eV": -2.6, "upper_mark_eV": -0.8}, "O 2p": {"electrons_per_atom": 5.1, "centre_eV": -1.1, "lower_mark_eV": -2.2, "upper_mark_eV": -0.2}}, "shares_within_0.3_eV_of_the_valence_band_top_percent": {"O 2p": 95, "Ho 5d": 1, "the rest": 4}, "shares_within_0.3_eV_of_the_conduction_band_bottom_percent": {"Ho 5d": 32, "Tm 5d": 13, "O 2p": 4, "the rest": 50}, "shares_of_the_highest_filled_state_percent": {"O 2p": 98, "the rest": 2}, "shares_of_the_lowest_empty_state_percent": {"Ho 5d": 33, "Tm 5d": 14, "O 2p": 4, "the rest": 50}}, "ground_state": {"method": "r²SCAN", "program": "our DFT code", "energy_above_hull_meV_per_atom": 2, "magnetic_order_without_4f_moments": "none"}, "notes_on_the_results": {"notes": ["The highest energy at which Rb 4p holds most of the states is −9.35 eV, and the next band begins 6.45 eV above that.", "The rest of the states lies in shells that aren't named, such as most elements' outer s, or in no orbital, as between the atoms. At the conduction-band bottom it is so large that the named shells are a poor description. Most metals' empty p shells aren't projected on, so their neighbours' counts and shares take in part of that weight."]}, "run_times": {"this_property": ["Our DFT code, r²SCAN single point with density of states (12 atoms, 100 k-points, 1,089-point k-mesh for the density of states): 26 s on 16 vCPUs (Intel Xeon)."]}}